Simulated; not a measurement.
{"formula": "La3Ga5ZrO14", "space_group": "P321", "property": "lattice thermal conductivity", "of": {"temperature_K": 600}, "method": {"name": "the phonons' Boltzmann equation with three-phonon, four-phonon and isotope scattering, and wave-like tunnelling between branches, on forces from r²SCAN", "program": "The DFT code, phono3py 4.13 and FourPhonon 1.3, with our own scripts for the force constants", "known_error": "In our test of r²SCAN near 300 K on 7 crystals with such strongly damped phonons, it was typically a factor of 1.4 from the measured value, and mostly too low."}, "notes": ["The crystal is taken as perfectly ordered, and any mixing of its elements on one kind of site, as in a solid solution, would usually lower the conductivity, and greatly if their masses differ widely.", "The conductivity is a mean over directions, for the perfect lattice as it is at 0 K, whether or not that survives to this temperature.", "The force constants were fitted to the forces in 62 randomly displaced supercells, with Born charges found by perturbation theory with r²SCAN.", "The strongest bonds set the cubic forces' share, which says little of a loosely held atom.", "The carriers' medians are weighted by the heat that each mode carries, and that of the free path needn't be the product of the other two. These medians follow whichever modes still carry the heat, so more scattering can raise them.", "Branches are counted from the lowest at each wavevector.", "The phonons' mesh has 225 wavevectors, and a listed mode's share of the heat is that of all its equivalent wavevectors together. The modes nearest Γ also stand for the longer waves that the mesh misses, so their shares, and those of the lowest frequencies, depend on the mesh. The four-phonon rates are sampled at random, so the lifetime and share of a mode that is scattered mostly that way can be far off.", "Tunnelling between branches is in the conductivity, and is left out of the shares of the heat and of the medians.", "An element's sites are numbered in the order in which the structure lists them.", "Wavevectors q are in the reciprocal axes of the conventional cell.", "The remaining notes are on the crystal's structure and ground state.", "The gap in r²SCAN is typically 20 to 30% too narrow, by our tests."], "caution": "Some of these results are doubtful; see the notes after them.", "structure": {"cell": {"a": 8.301, "c": 5.168}, "sites": [["La", "3e", 0.4267, 0, 0], ["Ga", "2d", "1/3", "2/3", 0.469], ["Ga", "3f", 0.7529, 0, 0.5], ["Zr", "1a", 0, 0, 0], ["O", "2d", "1/3", "2/3", 0.818], ["O", "6g", 0.083, 0.2295, 0.7551], ["O", "6g", 0.1467, 0.6875, 0.3032]], "relaxed_in": "r²SCAN", "starting_structure": "a calculated one from the Materials Project"}, "values": {"conductivity_W_per_m_K": 1.1, "conductivity_by_axis_W_per_m_K": {"a": 1.1, "b": 1.1, "c": 1.3}, "isotopically_pure_conductivity_W_per_m_K": 1.1, "conductivity_in_100_nm_grains_W_per_m_K": 1.1, "conductivity_by_axis_within_one_100_nm_grain_W_per_m_K": {"a": 1.1, "b": 1.1, "c": 1.3}, "frequency_below_which_heat_is_carried_in_100_nm_grains_cm-1": {"50%": 63, "90%": 423}, "percent_of_heat_by_the_lowest_three_branches_in_100_nm_grains": 48, "lattice_thermal_diffusivity_mm2_per_s": 0.4, "isochoric_heat_capacity_MJ_per_m3_K": 2.87, "heat_carriers": {"median_free_path_nm": 2.1, "median_speed_km_per_s": 2.1, "median_lifetime_ps": 0.91, "percent_of_heat_capacity_that_carries_half_the_heat": 0.9}, "frequency_below_which_heat_is_carried_cm-1": {"50%": 62, "90%": 373}, "percent_of_heat_by_frequency_cm-1": {"0 to 100": 66, "100 to 200": 13, "200 to 300": 8, "300 to 400": 3, "400 to 500": 3, "500 to 600": 4, "over 600": 3}, "percent_of_heat_by_branch": {"1": 20, "2": 26, "3": 5, "4": 9, "5": 2, "6": 1, "7 to 69": 37}, "modes_that_carry_the_most_heat": [{"branch": 1, "at": "q = (1/5, 0, 0)", "equivalent_wavevectors": 6, "frequency_cm-1": 24, "speed_km_per_s": 2.5, "lifetime_ps": 5.7, "percent_of_heat": 6.2}, {"branch": 2, "at": "q = (1/5, 0, 0)", "equivalent_wavevectors": 6, "frequency_cm-1": 26, "speed_km_per_s": 2.7, "lifetime_ps": 3.9, "percent_of_heat": 5.1}, {"branch": 2, "at": "q = (0, 1/5, 1/9)", "equivalent_wavevectors": 6, "frequency_cm-1": 35, "speed_km_per_s": 2.8, "lifetime_ps": 4.4, "percent_of_heat": 4.8}, {"branch": 1, "at": "q = (0, 0, 1/9)", "equivalent_wavevectors": 2, "frequency_cm-1": 20, "speed_km_per_s": 3.0, "lifetime_ps": 9.2, "percent_of_heat": 3.7}, {"branch": 1, "at": "q = (0, 1/5, 1/9)", "equivalent_wavevectors": 6, "frequency_cm-1": 29, "speed_km_per_s": 2.4, "lifetime_ps": 4.0, "percent_of_heat": 3.2}, {"branch": 4, "at": "q = (0, 1/5, 1/9)", "equivalent_wavevectors": 6, "frequency_cm-1": 64, "speed_km_per_s": 4.2, "lifetime_ps": 1.3, "percent_of_heat": 3.1}, {"branch": 2, "at": "q = (0, 0, 1/9)", "equivalent_wavevectors": 2, "frequency_cm-1": 21, "speed_km_per_s": 2.6, "lifetime_ps": 8.0, "percent_of_heat": 2.6}, {"branch": 3, "at": "q = (0, 0, 1/9)", "equivalent_wavevectors": 2, "frequency_cm-1": 46, "speed_km_per_s": 5.9, "lifetime_ps": 1.6, "percent_of_heat": 2.5}], "heat_capacity_weighted_anharmonic_linewidth_percent_of_frequency": 7.9, "cubic_forces_at_classical_thermal_displacements_percent_of_harmonic": 23, "four_phonon_percent_of_heat_carrying_phonons_scattering": 25, "tunnelling_percent_of_conductivity": 65}, "ground_state": {"method": "r²SCAN", "program": "dft", "energy_above_hull_meV_per_atom": 4, "magnetic_order": "none"}, "notes_on_the_results": {"notes": ["The conductivity would be 17% higher without four-phonon scattering, and unchanged in the relaxation-time approximation.", "Our own correction for the longest sound waves, which phono3py's mesh samples poorly, gives 5% of the conductivity.", "The grains' walls are taken to scatter every phonon. The conductivity in grains includes 0.74 W/(m K) of tunnelling, which was calculated again with the walls' scattering added to the modes' widths. The values by axis within one grain include tunnelling.", "Tunnelling isn't calculated again for the mean values without four-phonon scattering and with one isotope of each element, but is held at 0.74 W/(m K).", "By the fitted force constants, the lowest optical mode at Γ is 37 cm⁻¹, with 63% of its kinetic energy on O (58% on O3) and 26% on La; and the lowest mode of the waves that double the cell, at M, is 51 cm⁻¹, with 53% of its kinetic energy on La, 31% on Ga (17% on Ga2 and 13% on Ga1) and 14% on O. Under 40 cm⁻¹ the fit can be off by tens of cm⁻¹, and can hide a weak instability. A mode can be low because its atoms are heavy, so these shares needn't show which atom is held most loosely.", "At 600 K its phonons are strongly damped. Heat then also shifts their frequencies, which is left out, and can change the value by a third or more.", "A separate calculation of its harmonic spectrum, by frozen waves, found no imaginary mode at its own wavevectors."]}, "run_times": {"this_property": ["Drawing of randomly displaced supercells: 2 s on 4 vCPUs (AMD EPYC).", "r²SCAN single point, 56 runs: from 8 s (69 atoms, 6 k-points) to 36 s (115 atoms, 2×2×2 k-mesh) on 16 vCPUs (AMD EPYC), summing to 14 min.", "r²SCAN single point, 10 runs: from 20 s to 29 s (both of those: 69 atoms, 4 k-points) on 4 vCPUs (AMD EPYC), summing to 4.0 min.", "r²SCAN DFPT permittivity and Born charges with their ground state (23 atoms, 36 k-points, further k-points of its own for the field's response): 19 s on 16 vCPUs (AMD EPYC).", "phono3py and FourPhonon, phonon Boltzmann transport with three-phonon scattering and randomly sampled four-phonon processes, after a fit of force constants to given forces (23 atoms, 225 three-phonon q-points): 3.5 min on 16 vCPUs (AMD EPYC).", "Together these used 5.1 vCPU-hours."]}}